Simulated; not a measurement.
{"material": "amorphous Hf₇₆Si₂₄ oxide", "family": "amorphous high-κ oxides", "design": {"base": "Hf", "second": "Si", "second_percent": 24, "third": null, "third_percent": 0, "fourth": null, "fourth_percent": 0, "nitrogen": 0}, "nominal_atomic_percent": {"Hf": 25.33, "O": 66.67, "Si": 8.0}, "method": "One cell of this glass, which learned potentials quenched from the melt and DFT then relaxed. One cell's values scatter about the glass's. Springs kept the hot anions from pairing. So fast a quench leaves more disorder than a real glass has, and the composition may really crystallise or unmix. VASP then calculated the cells in r²SCAN+rVV10 at one k-point, without spin. A cell counts as relaxed if no force is over 0.15 eV/Å. A learned potential proposes how the ions follow a strain or a field, and directions in which it slides are pinned. That can leave one cell's modulus a fifth too high. The moduli are Voigt's averages, an upper bound. Neighbours are counted within 1.32 times the cation's usual distance to its three nearest anions, and their means are over the cations. The mean bond length averages each kind of bond's median. The formation energy is from the elements' crystals and molecules, whose runs had their own cutoff and k-meshes, with no correction. The electrons' responses are plain r²SCAN's. The spectrum is of independent electrons on a finer mesh, with the empty bands raised by HSE06's shift. Tauc's line is fitted where α is 30,000 to 200,000 per cm, and no gap is given where it ends well below the cells' lowest transitions. The index is at 633 nm, from ε∞ in a finite field, with that spectrum's dispersion.", "check_against_measurements": {"summary": "Against measurements on dense films and bulk glasses of oxides and oxynitrides, this method's mean error, and its root-mean-square error in a change, were: density 1% low and 5% (45 cases); Young's modulus 18% low and 21% (29 cases); index 1% high and 3% (34 cases); dielectric constant κ 3% low and 37% (76 cases); Tauc gap 13% low and 23% (31 cases, and 1 with no value). Over amorphous materials of all sorts, they were 1% high and 2% for 50 bond lengths, and 1% high and 13% for 53 coordination numbers. No formation energy or thermal conductivity was compared.", "properties": {"density": {"bar": "met", "least_change_taken_as_resolved": "12%"}, "Young's modulus": {"bar": "missed, with an error in a change of 21% (23% among films), against a bar of 11% and 64% for predicting no change", "least_change_taken_as_resolved": "26%"}, "refractive index": {"bar": "missed, with an error in a change of 4.1% among films, against a bar of 3.5% and 19% for predicting no change", "least_change_taken_as_resolved": "7%"}, "dielectric constant κ": {"bar": "missed, with an error in a change of 37% (45% among films), against a bar of 15% and 90% for predicting no change", "least_change_taken_as_resolved": "57%"}, "Tauc gap": {"bar": "missed, with an error in a change of 23%, against a bar of 9% and 39% for predicting no change", "least_change_taken_as_resolved": "26%"}, "mean bond length": {"bar": "missed, with an error in a change of 2.7% among films, against a bar of 2% and 22% for predicting no change", "least_change_taken_as_resolved": "4%"}, "mean coordination number": {"bar": "missed, with an error in a change of 13% (15% among films), against a bar of 10% and 69% for predicting no change", "least_change_taken_as_resolved": "17%"}}}, "atoms_in_the_cell": {"Hf": 25, "O": 66, "Si": 8}, "density_g_per_cm3": 7.951, "youngs_modulus_gpa": 151.631, "mean_coordination": 5.97, "mean_bond_length_angstrom": 2.028, "formation_energy_ev_per_atom": -3.544, "static_dielectric_constant": 15.722, "refractive_index": 1.978, "tauc_gap_ev": 5.799, "bulk_modulus_gpa": 139.015, "shear_modulus_gpa": 57.514, "electronic_dielectric_constant": 3.815, "hse06_gap_between_levels_at_gamma_ev": 5.504, "failures": [], "structure_from_the_learned_potential": {"cubic_cell_side_angstrom": 10.742, "positions_angstrom": {"Hf": [[5.833, 1.058, 2.32], [10.544, 6.456, 3.047], [3.44, 8.654, 10.187], [7.892, 2.384, 5.487], [5.403, 0.237, 8.715], [2.968, 4.433, 3.709], [9.162, 1.732, 8.679], [1.327, 3.849, 7.991], [5.114, 5.444, 9.279], [3.2, 7.101, 6.514], [2.417, 5.478, 0.586], [10.132, 4.073, 0.53], [3.159, 9.261, 3.315], [0.986, 9.528, 5.743], [1.583, 0.675, 9.063], [7.239, 4.095, 2.698], [6.103, 9.279, 4.49], [1.77, 1.842, 1.921], [8.076, 7.059, 0.428], [5.064, 6.61, 2.094], [6.173, 7.876, 7.781], [0.651, 6.798, 8.716], [5.498, 4.387, 5.55], [8.268, 5.146, 8.274], [3.073, 1.46, 6.121]], "O": [[4.597, 0.543, 6.932], [10.232, 9.841, 1.259], [7.378, 4.417, 4.747], [7.534, 7.977, 4.853], [6.302, 8.024, 1.203], [8.999, 5.497, 10.156], [1.386, 0.213, 7.115], [9.66, 2.869, 4.582], [6.8, 6.624, 9.373], [5.186, 4.773, 3.307], [3.081, 6.125, 2.466], [1.035, 4.675, 9.934], [2.508, 3.774, 1.828], [10.102, 7.974, 9.851], [5.417, 9.042, 9.284], [8.132, 9.139, 0.099], [7.198, 1.307, 9.191], [9.054, 7.253, 2.112], [6.597, 4.043, 9.39], [0.985, 8.12, 2.704], [2.714, 2.353, 7.964], [4.7, 10.632, 3.596], [9.386, 9.109, 6.312], [0.277, 2.355, 8.931], [4.103, 1.897, 1.588], [5.047, 8.346, 6.159], [6.166, 2.753, 6.363], [3.6, 8.84, 1.36], [1.731, 10.56, 2.34], [0.898, 4.841, 4.121], [8.988, 0.912, 6.808], [1.012, 3.154, 6.16], [0.067, 2.34, 1.249], [8.57, 3.335, 7.432], [8.152, 6.933, 7.118], [4.341, 6.488, 0.163], [6.947, 2.179, 3.573], [6.642, 2.705, 1.102], [10.29, 5.333, 7.861], [4.227, 7.148, 8.35], [4.851, 8.014, 3.541], [3.469, 10.553, 9.31], [3.83, 4.103, 10.35], [10.094, 0.006, 9.411], [10.585, 9.982, 4.077], [2.052, 7.131, 10.119], [2.391, 1.865, 10.605], [6.776, 5.633, 1.426], [8.621, 2.892, 10.294], [2.236, 5.626, 7.675], [10.005, 6.913, 4.999], [3.694, 5.626, 5.315], [9.128, 4.494, 2.245], [7.336, 0.069, 5.254], [5.846, 5.5, 7.254], [0.551, 5.601, 1.4], [7.066, 10.041, 2.651], [2.458, 10.66, 4.89], [7.151, 9.737, 7.604], [5.108, 2.017, 9.874], [5.993, 0.003, 0.56], [1.348, 8.057, 7.289], [3.86, 3.049, 5.023], [2.382, 8.196, 4.962], [1.367, 9.646, 10.173], [1.555, 2.459, 3.839]], "Si": [[6.88, 2.631, 10.198], [0.425, 3.333, 4.669], [6.915, 9.523, 1.083], [10.438, 9.481, 10.41], [0.363, 9.632, 2.593], [8.806, 7.602, 5.759], [8.22, 10.271, 6.505], [3.872, 2.509, 0.056]]}}, "structure_relaxed_by_dft": {"cubic_cell_side_angstrom": 10.625, "positions_angstrom": {"Hf": [[5.839, 1.084, 2.26], [10.28, 6.296, 3.002], [3.464, 8.49, 10.034], [7.804, 2.354, 5.382], [5.397, 0.164, 8.565], [3.0, 4.605, 3.759], [9.113, 1.661, 8.492], [1.388, 3.715, 7.916], [5.13, 5.396, 9.298], [2.973, 7.006, 6.591], [2.464, 5.431, 0.669], [10.087, 4.003, 0.548], [2.883, 8.764, 3.224], [0.858, 9.288, 5.714], [1.611, 0.589, 8.869], [7.115, 4.177, 2.67], [5.372, 9.645, 5.07], [1.944, 1.777, 1.936], [8.077, 7.133, 0.314], [5.122, 6.835, 2.146], [6.12, 7.683, 7.61], [0.519, 6.534, 8.794], [5.483, 4.37, 5.535], [8.214, 5.0, 8.183], [2.919, 1.411, 5.842]], "O": [[4.609, 0.392, 6.528], [10.071, 9.867, 1.202], [7.359, 4.436, 4.741], [6.967, 7.993, 5.449], [6.401, 8.152, 1.268], [9.087, 5.515, 9.982], [1.331, 0.224, 6.89], [9.575, 2.729, 4.458], [6.776, 6.583, 9.326], [5.191, 4.937, 3.334], [3.061, 6.321, 2.562], [1.077, 4.574, 9.886], [2.575, 3.794, 1.964], [10.009, 7.858, 9.901], [5.408, 8.866, 9.146], [8.045, 9.159, 10.406], [7.202, 1.23, 9.105], [8.968, 7.309, 2.05], [6.615, 3.99, 9.24], [0.903, 8.037, 2.589], [2.794, 2.192, 7.767], [4.669, 0.087, 3.534], [9.226, 8.977, 6.169], [0.326, 2.278, 8.848], [4.094, 1.92, 1.461], [4.557, 8.32, 6.418], [6.092, 2.714, 6.335], [3.702, 8.622, 1.352], [1.746, 10.385, 2.306], [0.91, 4.658, 4.092], [8.886, 0.849, 6.631], [1.057, 2.975, 6.098], [0.222, 2.355, 1.324], [8.498, 3.218, 7.273], [8.237, 6.845, 7.253], [4.362, 6.403, 0.276], [6.762, 2.319, 3.547], [6.605, 2.769, 1.044], [10.253, 5.037, 7.736], [4.174, 6.935, 8.382], [4.757, 8.108, 3.75], [3.456, 10.33, 9.004], [3.773, 4.055, 10.204], [10.075, 10.551, 9.145], [10.447, 9.878, 4.038], [2.044, 7.013, 10.049], [2.389, 1.785, 10.408], [6.741, 5.72, 1.397], [8.616, 2.873, 10.123], [2.177, 5.52, 7.714], [9.5, 6.753, 4.833], [3.718, 5.599, 5.431], [9.06, 4.558, 2.262], [7.186, 0.097, 5.044], [5.941, 5.487, 7.211], [0.597, 5.539, 1.417], [7.37, 10.441, 2.164], [2.59, 10.135, 4.867], [6.945, 9.703, 7.401], [5.093, 2.029, 9.59], [5.729, 0.011, 0.33], [1.154, 7.927, 7.369], [3.815, 3.074, 4.92], [1.998, 7.759, 4.929], [1.418, 9.532, 10.115], [1.575, 2.095, 3.917]], "Si": [[6.873, 2.586, 10.051], [0.469, 3.134, 4.599], [6.917, 9.643, 0.834], [10.363, 9.405, 10.285], [0.295, 9.573, 2.531], [8.49, 7.5, 5.779], [8.061, 10.139, 6.282], [3.865, 2.445, 10.545]]}}, "run_times": ["melt and quench on the learned potential PET-MAD-S 1.6 (with VASP's single points, to correct its pressure), 5 runs (99 to 102 atoms): 3,611 to 7,002 s each on 4 vCPUs (AMD EPYC, Intel Xeon).", "r²SCAN+rVV10 relaxation in VASP, 6 runs (99 to 102 atoms): 273 to 834 s each on 16 vCPUs (AMD EPYC, Intel Xeon).", "r²SCAN response to a field in VASP, 4 runs (99 to 102 atoms): 1,213 to 1,761 s each on 16 vCPUs (AMD EPYC).", "r²SCAN+rVV10 force constants in VASP, 4 runs (99 to 102 atoms): 426 to 990 s each on 16 vCPUs (AMD EPYC, Intel Xeon).", "r²SCAN+rVV10 elastic constants in VASP, 6 runs (99 to 102 atoms): 722 to 1,336 s each on 16 vCPUs (AMD EPYC, Intel Xeon).", "HSE06 levels in VASP, 4 runs (99 to 102 atoms): 149 to 331 s each on 16 vCPUs (AMD EPYC, Intel Xeon).", "r²SCAN optical spectrum in VASP, 4 runs (99 to 102 atoms): 424 to 755 s each on 16 vCPUs (AMD EPYC, Intel Xeon).", "melt and quench on the learned potential PET-MAD-S 1.6 (99 atoms): 7,107 s on 4 vCPUs (AMD EPYC)."]}